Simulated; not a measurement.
{"material": "AlN with Ca on 16.7% of the cation sites and V on 8.33% of the cation sites, stress-free", "wanted": "its permittivity, stiffness and piezoelectric constants", "series": ["AlN with 8 X on cation sites and 4 V on cation sites, in a cell of 48 formula units, stress-free: the element X changes", "AlN with 8 Ca on cation sites and 4 X on cation sites, in a cell of 48 formula units, stress-free: the element X changes", "AlN with 2n Ca on cation sites and n V on cation sites, in a cell of 48 formula units, stress-free: the number n changes"], "method": "Plane-wave PAW DFT in our DFT code, at 0 K, in a neutral periodic cell of 48 formula units, Al36Ca8V4N48, with a smooth cutoff centred at 570 eV (510 in HSE06). Structures were searched with the learned potential PET-MAD, and relaxed on the forces of r²SCAN+rVV10. The cations are in one fixed quasi-random arrangement. The cell's a and c are relaxed, and it keeps its hexagonal shape. Values in r²SCAN, PBEsol, LDA and HSE06 are each relaxed again in that functional, on its own lattice. Gaps are between the last filled and the first empty level on four k-points that include Γ, after a search for lower electronic states. Optical permittivities and Born charges are by perturbation theory, on k-points that our DFT code refines. The ions' harmonic response, the stiffness and the Berry phases are by finite differences on the k-point (¼, ¼, ¼), and in HSE06 on those four points.", "definitions": "Permittivities are relative and at fixed strain, stiffnesses are at fixed field, and piezoelectric constants are the proper ones. All are those of one domain, with no part from moving walls, hopping defects or a change of phase. Axis 3 is c, from a cation to the anion that it bonds along c, and the tensors are averaged about it. d33f = e33/C33 and e31f = e31 − e33·C13/C33 are a clamped film's, kt² = e33²/(e33² + ε₀·ε33·C33), and the sound speed is the longitudinal one at open circuit. The effective polar frequency is that at which one vibration with all the Born charges' strength would give the ions' part of the permittivity. The shifts are means along axis 3, for a field or a strain along it, and linearity is tested only there. Coordinations are Hoppe's effective ones.", "known_errors": ["Mean errors of r²SCAN+rVV10 against measurements at room temperature, with marks that were set beforehand: undoped wurtzites' stiffness, 5% on 15 values (mark 10%); undoped wurtzites' piezoelectric constants, 17% on 6 values (mark 20%); undoped wurtzites' static permittivity, 8% on 5 values (mark 15%); AlScN's stiffness, 5% on 14 values (mark 10%) and 8% on 6 changes with doping (mark 50%); AlScN's piezoelectric constants e, 10% on 11 values (mark 20%) and 22% on 2 changes with doping (mark 50%); AlScN's piezoelectric constants d, 13% on 7 values (mark 30%); d33 in wurtzite alloys other than AlScN, 57% on 4 values (mark 30%), which misses; their gain in d33, 37% on 6 changes with doping (mark 50%); AlN alloys' coupling, 36% on 7 values (mark 30%) and 65% on 2 changes with doping (mark 50%), which misses; AlN alloys' sound speed, 6% on 5 values (mark 7%) and 20% on 3 changes with doping (mark 50%); AlN alloys' static permittivity, 19% on 8 values (mark 20%); wurtzites' optical permittivity, 12% on 11 values (mark 10%) and 37% on 5 changes with doping (mark 50%), which misses.", "For AlN and its alloys alone, the sizes were off by these amounts: static permittivity −35 to +15% (9 values); constants e −13 to +24% (14 values); constants d −22 to +28% (9 values); coupling −4 to +94% (7 values); stiffness −16 to +14% (19 values); optical permittivity −6 to −3% (3 values).", "Most alloys' measured values are films' or resonators', and laboratories differ by up to about half, so that error may not all be the method's. Strained films, GaN's piezoelectric constants and hosts other than AlN, GaN and ZnO weren't checked against measurements.", "Against denser k-meshes, in three alloys, the semilocal permittivities, stiffnesses and e33 moved by 0.2% at most, and the shears' e by under 2%.", "In 8 polar cells VASP, along our DFT code's patterns of shifts, differed on average by 12.6% in the ions' part of ε33, 1.2% in e33 and 0.3% in C33.", "In 12 nitride alloys, the standard deviation between two or three quasi-random arrangements was 0 to 8% in e33, 1 to 12% in d33f and 0 to 5% in ε33."], "phases": {"wurtzite": {"static_permittivity_33": {"r²SCAN+rVV10": 11.76, "r²SCAN": 11.79, "PBEsol": 12.81, "LDA": 12.57, "HSE06": 11.64}, "static_permittivity_11": {"r²SCAN+rVV10": 10.27, "r²SCAN": 10.3, "PBEsol": 11.01, "LDA": 10.79, "HSE06": 10.07}, "optical_permittivity_33": {"r²SCAN+rVV10": 5.31, "r²SCAN": 5.27, "PBEsol": 5.88, "LDA": 5.83, "HSE06": 4.92}, "optical_permittivity_11": {"r²SCAN+rVV10": 5.17, "r²SCAN": 5.14, "PBEsol": 5.7, "LDA": 5.66, "HSE06": 4.8}, "e33_C_per_m2": {"r²SCAN+rVV10": 1.47, "r²SCAN": 1.39, "PBEsol": 1.6, "LDA": 1.72, "HSE06": 1.39}, "e31_C_per_m2": {"r²SCAN+rVV10": -0.47, "r²SCAN": -0.46, "PBEsol": -0.48, "LDA": -0.49, "HSE06": -0.46}, "e15_C_per_m2": {"r²SCAN+rVV10": -0.38, "r²SCAN": -0.36, "PBEsol": -0.39, "LDA": -0.42, "HSE06": -0.35}, "d33_pm_per_V": {"r²SCAN+rVV10": 8.6, "r²SCAN": 8.1, "PBEsol": 10.6, "LDA": 10.9, "HSE06": 8.1}, "d31_pm_per_V": {"r²SCAN+rVV10": -3.5, "r²SCAN": -3.3, "PBEsol": -4.2, "LDA": -4.3, "HSE06": -3.3}, "d15_pm_per_V": {"r²SCAN+rVV10": -4.7, "r²SCAN": -4.3, "PBEsol": -5.2, "LDA": -5.3, "HSE06": -4.2}, "d33f_pm_per_V": {"r²SCAN+rVV10": 5.63, "r²SCAN": 5.31, "PBEsol": 6.72, "LDA": 6.92, "HSE06": 5.33}, "e31f_C_per_m2": {"r²SCAN+rVV10": -1.1, "r²SCAN": -1.05, "PBEsol": -1.22, "LDA": -1.29, "HSE06": -1.05}, "thickness_coupling_kt2_percent": {"r²SCAN+rVV10": 7.4, "r²SCAN": 6.6, "PBEsol": 8.7, "LDA": 9.7, "HSE06": 6.7}, "C33_GPa": {"r²SCAN+rVV10": 261, "r²SCAN": 261, "PBEsol": 239, "LDA": 248, "HSE06": 261}, "C11_GPa": {"r²SCAN+rVV10": 289, "r²SCAN": 289, "PBEsol": 272, "LDA": 284, "HSE06": 291}, "C12_GPa": {"r²SCAN+rVV10": 124, "r²SCAN": 122, "PBEsol": 121, "LDA": 128, "HSE06": 123}, "C13_GPa": {"r²SCAN+rVV10": 112, "r²SCAN": 110, "PBEsol": 110, "LDA": 117, "HSE06": 111}, "C44_GPa": {"r²SCAN+rVV10": 82, "r²SCAN": 83, "PBEsol": 76, "LDA": 79, "HSE06": 84}, "sound_speed_along_c_km_per_s": {"r²SCAN+rVV10": 9.27, "r²SCAN": 9.25, "PBEsol": 8.94, "LDA": 9.05, "HSE06": 9.24}, "gap_eV": {"r²SCAN+rVV10": 0.79, "r²SCAN": 0.79, "PBEsol": 0.64, "LDA": 0.61, "HSE06": 1.88}, "lattice_constants_A": {"r²SCAN+rVV10": [3.218, 5.097], "r²SCAN": [3.222, 5.108], "PBEsol": [3.225, 5.093], "LDA": [3.198, 5.047], "HSE06": [3.219, 5.098]}, "what_explains_them_in_r²SCAN+rVV10": {"c_over_a": 1.584, "mean_u": 0.3841, "least_and_most_buckling_of_a_column_A": [0.19, 0.79], "volume_per_cation_site_A3": 22.85, "density_g_per_cm3": 3.282, "by_element": {"Al": {"coordination": 3.9, "bond_A": 1.9, "bader_charge_e": 2.49, "born_charge_11_33_e": [2.66, 2.76], "shift_against_N_pm_per_MV_per_cm": 0.3, "shift_against_N_pm_per_percent_of_strain": 0.79}, "Ca": {"coordination": 4.0, "bond_A": 2.246, "bader_charge_e": 1.43, "born_charge_11_33_e": [2.19, 2.22], "shift_against_N_pm_per_MV_per_cm": 0.25, "shift_against_N_pm_per_percent_of_strain": 2.13}, "V": {"coordination": 3.7, "bond_A": 1.82, "bader_charge_e": 1.97, "born_charge_11_33_e": [3.15, 3.47], "shift_against_N_pm_per_MV_per_cm": 0.2, "shift_against_N_pm_per_percent_of_strain": 1.28}, "N": {"coordination": 3.5, "bond_A": 1.901, "bader_charge_e": -2.27, "born_charge_11_33_e": [-2.62, -2.73]}}, "largest_shear_stress_that_the_held_shape_leaves_GPa": 0.9, "effective_polar_frequency_11_33_per_cm": [567, 522], "ions'_part_of_the_permittivity_33": {"linear": 6.45, "between fields of ±1 MV/cm": 6.45}, "with_the_ions_clamped": {"e33_C_per_m2": -0.52, "C33_GPa": 397}, "ions'_part_of_e33_C_per_m2": {"linear": 2.0, "between strains of ±0.5%": 1.99}}}}, "changes": {"from": "AlN, stress-free", "the wurtzite phase's static permittivity along c": {"r²SCAN+rVV10": 2.61, "r²SCAN": 2.62, "PBEsol": 3.02, "LDA": 3.04, "HSE06": 2.49, "methods_agree_on_the_sign": "yes"}, "the wurtzite phase's e33, in C/m²": {"r²SCAN+rVV10": -0.04, "r²SCAN": -0.07, "PBEsol": 0.01, "LDA": 0.08, "HSE06": -0.14, "methods_agree_on_the_sign": "no"}, "the wurtzite phase's d33 with its plane clamped, in pm/V": {"r²SCAN+rVV10": 1.71, "r²SCAN": 1.5, "PBEsol": 2.24, "LDA": 2.49, "HSE06": 1.31, "methods_agree_on_the_sign": "yes"}, "the wurtzite phase's thickness coupling kt², in %": {"r²SCAN+rVV10": 0.6, "r²SCAN": 0.2, "PBEsol": 1.1, "LDA": 1.8, "HSE06": -0.4, "methods_agree_on_the_sign": "no"}, "the wurtzite phase's C33, in GPa": {"r²SCAN+rVV10": -123, "r²SCAN": -123, "PBEsol": -115, "LDA": -123, "HSE06": -120, "methods_agree_on_the_sign": "yes"}}, "r²SCAN+rVV10_structure_of_the_wurtzite_phase": {"cell_A": [[9.654, 0.0, 0.0], [0.0, 11.147, 0.0], [0.0, 0.0, 10.194]], "fractional_positions": {"Al": "0.9989 0.0023 0.9961; 0.1547 0.2568 0.9932; 0.9984 0.1575 0.2441; 0.1566 0.4147 0.2459; 0.9936 0.9992 0.5005; 0.1502 0.2541 0.4917; 0.9957 0.1668 0.7494; 0.1551 0.4179 0.7571; 0.9966 0.5026 0.9963; 0.0049 0.6612 0.2596; 0.1643 0.9220 0.2641; 0.9904 0.4933 0.5048; 0.1567 0.7526 0.5027; 0.9913 0.6613 0.7471; 0.1590 0.9260 0.7545; 0.3314 0.1761 0.2650; 0.5052 0.4169 0.2593; 0.5075 0.2496 0.4815; 0.3301 0.5016 0.0083; 0.5061 0.7446 0.9896; 0.5047 0.9213 0.2668; 0.5101 0.7488 0.5004; 0.5036 0.9139 0.7493; 0.8318 0.2462 0.9934; 0.6726 0.1565 0.2622; 0.6764 0.9935 0.5023; 0.8356 0.2481 0.5023; 0.6743 0.1602 0.7385; 0.8365 0.4153 0.7505; 0.6709 0.5097 0.9974; 0.8359 0.7472 0.9903; 0.8352 0.9194 0.2568; 0.6793 0.4943 0.5097; 0.8403 0.7523 0.4999; 0.6772 0.6672 0.7516; 0.8405 0.9141 0.7497", "Ca": "0.1563 0.7526 0.9949; 0.3357 0.0138 0.9978; 0.5008 0.2515 0.0101; 0.3344 0.0044 0.4883; 0.5019 0.4097 0.7587; 0.3233 0.4887 0.4874; 0.6741 0.0001 0.9945; 0.8377 0.4092 0.2423", "V": "0.3283 0.1692 0.7316; 0.3343 0.6742 0.2586; 0.3328 0.6680 0.7522; 0.6689 0.6735 0.2516", "N": "0.0028 0.9921 0.1890; 0.1680 0.2488 0.1811; 0.9962 0.1601 0.4346; 0.1265 0.4061 0.4233; 0.9976 0.0046 0.6863; 0.1586 0.2569 0.6823; 0.9986 0.1707 0.9366; 0.1648 0.4218 0.9438; 0.0241 0.5173 0.1760; 0.1782 0.7485 0.2207; 0.9988 0.6602 0.4465; 0.1380 0.9050 0.4433; 0.0009 0.4981 0.6924; 0.1670 0.7515 0.6976; 0.9735 0.6513 0.9254; 0.1506 0.9342 0.9294; 0.3347 0.0041 0.2356; 0.5068 0.2492 0.2304; 0.3244 0.2040 0.4437; 0.5305 0.4138 0.4423; 0.3321 0.0040 0.7141; 0.4954 0.2197 0.6729; 0.3101 0.1991 0.8971; 0.5010 0.4439 0.9801; 0.3309 0.5094 0.2132; 0.4972 0.7513 0.1926; 0.3358 0.6911 0.4328; 0.5285 0.9009 0.4469; 0.3050 0.5218 0.7075; 0.5004 0.7386 0.6859; 0.3497 0.6552 0.9276; 0.4967 0.8913 0.9246; 0.6669 0.9933 0.2171; 0.8316 0.2171 0.1779; 0.6746 0.1591 0.4502; 0.8328 0.4116 0.4620; 0.6720 0.9918 0.6922; 0.8376 0.2503 0.6877; 0.6817 0.1831 0.9124; 0.8321 0.4165 0.9511; 0.6505 0.5293 0.1934; 0.8345 0.7458 0.1946; 0.6733 0.6625 0.4319; 0.8374 0.9122 0.4427; 0.6895 0.5120 0.6924; 0.8347 0.7516 0.6841; 0.6711 0.6697 0.9404; 0.8594 0.9013 0.9322"}}, "run_times": ["one phase's search with PET-MAD, and its r²SCAN+rVV10 relaxations in our DFT code, 2 runs (96 atoms): 140 to 273 s each on 8 vCPUs (AMD EPYC, Intel Xeon).", "r²SCAN+rVV10 relaxations and responses to fields and strains, for 1 phase, in our DFT code (96 atoms): 72 s on one H100.", "the phases relaxed again in r²SCAN, in our DFT code, with steps from PET-MAD (96 atoms): 32 s on 8 vCPUs (AMD EPYC).", "r²SCAN relaxations and responses to fields and strains, for 1 phase, in our DFT code (96 atoms): 400 s on 16 vCPUs (AMD EPYC).", "the phases relaxed again in PBEsol, in our DFT code, with steps from PET-MAD (96 atoms): 71 s on 8 vCPUs (Intel Xeon).", "PBEsol relaxations and responses to fields and strains, for 1 phase, in our DFT code (96 atoms): 342 s on 16 vCPUs (AMD EPYC).", "the phases relaxed again in LDA, in our DFT code, with steps from PET-MAD (96 atoms): 61 s on 8 vCPUs (Intel Xeon).", "LDA relaxations and responses to fields and strains, for 1 phase, in our DFT code (96 atoms): 248 s on 16 vCPUs (AMD EPYC).", "HSE06 relaxations and responses to fields and strains, for 1 phase, in our DFT code (96 atoms): 149 s on one H100."]}